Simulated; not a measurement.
{"formula": "Cr2Fe5SiB2", "space_group": "P4/mbm", "property": "magnetic moments under pressure", "method": {"name": "r²SCAN, from cells of slightly less and more volume with the shape and atoms relaxed, at 0 K", "program": "dft", "known_error": "In our tests of r²SCAN on three strongly magnetic metals, the net moment's fall with pressure was within 12% of the measured one in two of them, but three times too small in YFe₂, and in 29 crystals whose d ln m/d ln V was 1 or more, another meta-GGA found no magnetic order in half, and typically differed by a factor of two in the rest."}, "notes": ["The remaining notes are on the crystal's structure and ground state.", "r²SCAN puts the magnetic metals Cr, Fe and Co too low in energy beside many of their compounds, so one that has been made can seem unstable, most of all where that element is among its competing phases.", "r²SCAN can give a metal moments that are too large, or that the real one lacks, and can choose the wrong order."], "caution": "Some of these results are doubtful; see the notes after them.", "values": {"log_moment_slope_with_log_volume": null, "hydrostatic_bulk_modulus_GPa": null}, "structure": {"cell": {"a": 8.485, "c": 2.76}, "sites": [["Cr", "4g", 0.1746, 0.6746, 0], ["Fe", "2c", 0, 0.5, 0.5], ["Fe", "8j", 0.0673, 0.2112, 0.5], ["Si", "2a", 0, 0, 0], ["B", "4g", 0.3768, 0.8768, 0]], "relaxed_in": "r²SCAN", "starting_structure": "a calculated one from the Alexandria database"}, "ground_state": {"method": "r²SCAN", "program": "dft", "energy_above_hull_meV_per_atom": 165, "magnetic_order": "ferrimagnetic"}, "notes_on_the_results": {"notes": ["Under pressure the cell's shape doesn't follow smoothly, so the numbers that follow may be far off, and don't count as results. With 2% less and more volume (steps of 0.02 in ln V), and the shape and atoms relaxed, in the same magnetic order, the pressure changes by +5.94 and −5.70 GPa, which is a bulk modulus of 291 GPa. Each 1% of volume changes a by 0.57% and c by −0.14%. The integral of the spin density's size, which is 1.06 μB per atom, changes by −4.57% when squeezed and by +4.54% when stretched, so d ln m/d ln V is 2.28. The net moment changes by +0.011 and −0.017 μB per formula unit."]}, "run_times": {"this_property": ["r²SCAN relaxation in a fixed cell, 7 runs (20 atoms, 450 k-points, spin-polarised): from 49 s (3 steps) to 85 s (4 steps) on 16 vCPUs, summing to 8.1 min."]}}